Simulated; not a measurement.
{"fragment": "AlBr", "formula": "AlBr", "face": "Mo(321)", "about": "Part of a network of reactions for the thermal atomic layer deposition of Mo on itself. The slab was cut from the crystal at rev-vdW-DF2's lattice (a = 3.149 Å), and is 8.2 Å thick, with its lowest 45% of atoms held. It has narrow (110) terraces, between close-packed steps. In rev-vdW-DF2's tests of this slab with Cl, CO and an adatom, a finer k-mesh than the energies' moved an energy of adsorption by up to 0.02 eV (0.9%), a wider cell (where the site was the same) by 0.010 eV (0.5%), and more held layers by 0.007 eV (0.4%), where the percentages are of those energies' mean size.", "method": "Plane-wave PAW DFT. rev-vdW-DF2 made the structures and vibrations, from starts that learned potentials proposed, and r²SCAN+rVV10, optB88-vdW and RPBE are single points on those structures. optB88-vdW is close kin to rev-vdW-DF2, so their agreement shows little, and RPBE has no dispersion, so it binds large fragments too weakly. A star marks what is adsorbed. Each fragment is alone in its cell on a clean face, where a film that grows is crowded and rough. Energies are electronic, with no zero-point energy unless they say so. The slab is Mo66, with its lowest 30 atoms held, in a cell of 1.11 nm² by 25 Å, with a dipole correction. Its k-mesh is 2×2 shifted for structures and 3×3 for energies, which are extrapolated from a Gaussian smearing of 0.2 eV. Each energy had a search for lower electronic states. rev-vdW-DF2's also tested for a magnet, and the other methods have spin only where it found one. Free molecules and solids were relaxed in rev-vdW-DF2 too, in cells and meshes of their own, and each method has one cutoff for them and the slab. Atoms count as bonded within 1.22 times the sum of their covalent radii plus 0.1 Å, and hollows of different stacking aren't told apart. Wavenumbers are with the slab held still, so by the reduced mass the stretch of a bond to one of its atoms is too low, by up to about half where that atom is much the lighter.", "search": "The learned potential PET-MAD relaxed 40 starts, which were made by docking it at random sites. It then tried 16 changes to the lowest. Another learned potential relaxed 48 more starts. DFT relaxed 4 of the proposed structures.", "known_errors": ["Against 9 binding energies of H, O and small molecules on Ru, Rh and Ir, derived from measurements, the mean absolute error was 0.33 eV (29% of the mean size) in rev-vdW-DF2, 0.49 (43%) in r²SCAN+rVV10, 0.33 (29%) in optB88-vdW and 0.29 (25%) in RPBE. In rev-vdW-DF2, all of them were too strong. RPBE's error is mostly that of NH₃ and two alkanes, which it binds too weakly or not at all. In rev-vdW-DF2, 7 differences between them of over 0.2 eV (0.61 on average) were 25% off, and 100% had the right sign. So rev-vdW-DF2 missed our pass mark (0.2 eV and 25%, with differences under 50% off and 85% right in sign). Trends between faces are barely tested. No measured case had a halogen, a precursor or a large ligand, or was on Mo or a compound.", "In all 26 whole reactions that were checked against tabulated enthalpies (of metal halides, carbonyls and RuO₄), all four methods put the way from the gaseous precursor to the film too far uphill, by a mean 1.6 to 1.9 eV a molecule (47% to 57% of the mean size). Their spread doesn't show this error, and how it's shared among the steps is unknown.", "A random 75 early fragments were searched again, about three times as hard and from another seed. In rev-vdW-DF2 that found a state over 0.1 eV lower (3% of a mean formation energy) in 6 of them, by at most 0.8 eV. The larger ones among them had had about 50 to 65 starts on PET-MAD, where later ones have 112."], "first_starts_that_became_something_else_on_PET-MAD": {"Al* + Br*": 14}, "adsorption_energy_eV": {"reaction": "AlBr(g) → AlBr*", "rev-vdW-DF2": -3.8, "r²SCAN+rVV10": -4.39, "optB88-vdW": -3.66, "RPBE": -3.16, "range": "1.23 eV, 33% of their mean size (0.73 eV without RPBE)", "signs": "agree"}, "formation_energy_eV": {"reaction": "Al(solid) + HBr(g) → AlBr* + 0.5 H2(g)", "rev-vdW-DF2": -3.42, "r²SCAN+rVV10": -3.64, "optB88-vdW": -3.46, "RPBE": -2.85, "range": "0.79 eV, 24% of their mean size (0.22 eV without RPBE)", "signs": "agree"}, "desorption": {"about": "Whole, by detailed balance with an ideal gas, assuming that every collision sticks with no barrier, on 15 sites a nm². It may react sooner. The adsorbate's atoms vibrate harmonically on a rigid slab, with imaginary modes and those under 50 cm⁻¹ raised to that, which understates the entropy of what is loosely bound.", "°C": [200, 300, 400], "rev-vdW-DF2_zero_point_change_on_adsorbing_eV": 0.04, "free_energy_of_adsorption_at_10_Pa_eV": {"rev-vdW-DF2": [-2.57, -2.33, -2.08], "r²SCAN+rVV10": [-3.16, -2.92, -2.67], "optB88-vdW": [-2.43, -2.19, -1.94], "RPBE": [-1.93, -1.69, -1.45]}, "log10_rate_constant_per_s": {"rev-vdW-DF2": [-23.5, -16.6, -11.8], "r²SCAN+rVV10": [-29.8, -21.8, -16.2], "optB88-vdW": [-22.0, -15.4, -10.7], "RPBE": [-16.7, -11.0, -7.0], "range": [13.1, 10.8, 9.2], "range_without_RPBE": [7.8, 6.4, 5.5]}}, "in_rev-vdW-DF2": {"bonded": "Al to 6 Mo; Br to 2 Mo", "bonds_to_the_slab_Å": {"Al1–Mo(s)": [2.58, 2.59, 2.88, 2.92, 2.97, 3.21], "Br2–Mo(s)": [2.73, 2.76]}, "own_bonds_Å": {"Al1–Br2": 2.6}, "bader_charge_e": 0.1, "bader_charges_e": {"Al1": 0.76, "Br2": -0.65}, "work_function_eV": {"clean": 4.45, "with_it": 4.35}, "d_band_centre_of_the_bonded_atoms_when_clean_eV": -0.2, "largest_move_of_a_slab_atom_Å": 0.1, "wavenumbers_cm-1": "57 67 132 139 228 310", "poses_and_their_eV_above_it_on_the_structures_mesh": [["Al to 6 Mo; Br to 2 Mo", 0.0], ["Al to 6 Mo; Br to 1 Mo", 0.39]], "structure_Å": "Al1 0.00 0.00 0.80; Br2 -1.69 -1.22 2.36; Mo(s) -1.12 0.17 -1.53; Mo(s) 0.94 -1.71 -1.37; Mo(s) -0.12 2.57 -0.69; Mo(s) 1.93 0.74 -0.73; Mo(s) -3.07 -0.59 0.06; Mo(s) -1.07 -2.56 0.07"}, "doubts": ["Some of these results are doubtful; see the notes after them."], "notes_on_the_results": {"doubts": ["In DFT 2 of its 4 starts didn't stay whole, and the lowest of those became Al* + Br*, so this minimum may be a high and short-lived one, whose energy is no guide to how strongly the face binds it."]}, "run_times": ["a search for a fragment's poses with the learned potential PET-MAD (68 atoms): 134 s on 16 vCPUs (Intel Xeon).", "relaxations with a learned potential, and not DFT (68 atoms): 8 s on one shared H100.", "rev-vdW-DF2 relaxation of a slab, 5 runs (66 to 68 atoms): 29 to 442 s each on 16 vCPUs (AMD EPYC, Intel Xeon).", "rev-vdW-DF2 single point on a slab, with a search for lower electronic states, 3 runs (66 to 68 atoms): 16 to 371 s each on 16 vCPUs (AMD EPYC).", "r²SCAN+rVV10 single point on a slab, with a search for lower electronic states, 2 runs (66 to 68 atoms): 117 to 439 s each on 16 vCPUs (AMD EPYC, Intel Xeon).", "optB88-vdW single point on a slab, with a search for lower electronic states, 2 runs (66 to 68 atoms): 36 to 60 s each on 16 vCPUs (AMD EPYC).", "RPBE single point on a slab, with a search for lower electronic states, 2 runs (66 to 68 atoms): 34 to 67 s each on 16 vCPUs (AMD EPYC, Intel Xeon).", "rev-vdW-DF2 force constants of an adsorbate by finite differences in the DFT code (68 atoms): 367 s on 16 vCPUs (AMD EPYC)."]}